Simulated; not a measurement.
{"formula": "ThRhAl", "space_group": "P-62m", "property": "electric field gradients and quadrupole couplings", "method": {"name": "r²SCAN", "program": "dft", "known_error": "In our tests on 74 crystals, 83 quadrupole couplings of various elements lay typically 10% from the measured ones, and within 25% four times in five, though small ones can be far off."}, "notes": ["The gradients are for atoms at rest. Vzz is the tensor's principal value of largest size. A coupling is the size of eQVzz/h, for the isotope's tabulated quadrupole moment Q (Stone, IAEA, INDC(NDS)-0833, 2021). A site's number counts its element's sites in the structure's order.", "Spin–orbit coupling is left out, which can move the gradients at and beside Th. In our tests it moved some heavy elements' by next to nothing, and Bi's in Bi₂Se₃ by over half.", "We haven't compared a gradient at Th with measurement, so the known error doesn't cover it."], "caution": "Some of these results are doubtful; see the notes after them.", "structure": {"cell": {"a": 7.157, "c": 4.163}, "sites": [["Th", "3f", 0.4204, 0, 0], ["Rh", "1a", 0, 0, 0], ["Rh", "2d", "1/3", "2/3", 0.5], ["Al", "3g", 0.7732, 0, 0.5]], "relaxed_in": "r²SCAN", "starting_structure": "a calculated one from the Materials Project"}, "values": {"sites": {"Th": {"Vzz_1e21_V_per_m2": 32.1, "asymmetry": 0.66, "isotope": "229Th", "quadrupole_coupling_size_MHz": 2417, "highest_NQR_line_MHz": 676}, "Rh1": {"Vzz_1e21_V_per_m2": -6.56, "asymmetry": 0.0}, "Rh2": {"Vzz_1e21_V_per_m2": 13.8, "asymmetry": 0.0}, "Al": {"Vzz_1e21_V_per_m2": -1.64, "asymmetry": 0.68, "Vzz_axis": "along c", "isotope": "27Al", "quadrupole_coupling_size_MHz": 5.82, "highest_NQR_line_MHz": 1.62}}}, "ground_state": {"method": "r²SCAN", "program": "dft", "energy_above_hull_meV_per_atom": 0, "magnetic_order": "none"}, "notes_on_the_results": {"notes": ["By Löwdin's projections, Al's p orbital along the axis of Vzz holds 0.80 electrons, and the two across it 0.71 each on average. These counts move charge from anions to cations, so they compare only between sites with like neighbours, and to about 0.03 electron. In our tests an imbalance of under 0.2 electron followed the gradient poorly.", "At Th, Rh1 and Rh2, a coarser mesh of k-points may change the gradient by up to a quarter, or by 0.04 × 10²¹ V/m² where it is small."]}, "run_times": {"this_property": ["r²SCAN single point with electric field gradients (9 atoms, 2,880 k-points): 20 s on 16 vCPUs (AMD EPYC).", "r²SCAN single point with electric field gradients (9 atoms, 1,215 k-points): 46 s on 4 vCPUs (AMD EPYC).", "r²SCAN single point (9 atoms, 588 k-points): 37 s on 4 vCPUs (AMD EPYC).", "Together these used 11 vCPU-minutes."]}}